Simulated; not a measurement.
{"reaction": "[GeF(OH)₃(H₂O)] + 2 H⁺ + 2 e⁻ ⇌ [GeF(OH)(H₂O)] + 2 H₂O", "what": "Reduction of Ge(IV) with 1 × fluoride, at a net charge of 0, to Ge(II), with a proton for each electron", "ligand": {"name": "fluoride", "as_a_neutral_molecule": "HF", "SMILES_without_its_movable_protons,_and_with_its_donors_numbered": "[F-:1]"}, "about": "An equilibrium in water at 25 °C and infinite dilution, of the sort that decides what wet etches, cleans and polishes dissolve and keep in solution. A complex here has one central atom, and is given in its lowest form found, with whatever number of bound waters that has. Ions and ligands are crossed to fill series, so many of these species would really precipitate, polymerise or react further, or form too slowly to be seen, and none of that is considered.", "series": ["Reduction of M(IV) with 1 × fluoride, at a net charge of 0, to M(II), with a proton for each electron", "Reduction of Ge(IV) with 1 × L, at a net charge of 0, to Ge(II), with a proton for each electron", "Reduction of Ge(IV) with n × fluoride, at a net charge of 0, to Ge(II), with a proton for each electron", "Reduction of Ge(IV) with 1 × fluoride, at a net charge of q, to Ge(II), with a proton for each electron"], "method": {"solvent": "There are two models of the water, both inside a continuum. The fuller one gives each solute 12 explicit outer waters, beyond any that are bound to its centre. The other has no outer waters. The continuum has no hydrogen bonds, and hydrates small or highly charged ions too weakly, so without outer waters a reaction that neutralises charge is often too favourable by many powers of ten.", "structures": "The learned potential OrbMol-v2, with a cheap continuum and corrections from DFT, searched the number of bound waters, the donors, the protons' places, the shape and the conformation. The lowest forms were then relaxed in B3LYP-D4 by PySCF, in C-PCM water with SMD's radii, with def2-SVP on H to F, def2-TZVP on heavier atoms (less the main groups' f functions), and diffuse functions on N, chalcogens and halogens. They were ranked by their free energy in ωB97M-V, the main method, less 8 kJ/mol for each bound water, which is our estimate of its gain from outer waters. The lowest was given outer waters, as were any close second and any likely form with one or two more bound waters, which may last only among outer ones. The lowest of those was then taken, by that method and the potential's vibrations, or by DFT's own where those were in doubt. It's used in every method. The model with no outer waters uses the form from which that cluster was begun, which needn't be its own lowest. Except under its clusters, a species is described below as it is with no outer waters.", "outer_waters": "The learned potential searched about 250 arrangements of the outer waters on that form, and B3LYP-D4 relaxed the whole of the likeliest cluster in which the solute keeps its protons and ligands. Its vibrations are from one-sided differences of DFT's forces, less the potential's estimate of their anharmonic error. A solute X has the chemical potential of X(H₂O)₁₂, less that of (H₂O)₁₂ at a twelfth of the liquid's concentration. One minimum so stands for the liquid's many arrangements. Bound waters may come off as it relaxes, which leaves more than 12 outer ones, and those further ones are subtracted at water's own chemical potential. The solute's conformation isn't searched again among the waters, so it may keep an inner hydrogen bond that they would really open. A free ligand, or an ion with only water's ligands, usually has the mean of two or three independent searches. Any CCSD(T) value with outer waters is ωB97M-V's, plus what CCSD(T) changes in the reaction without them, in which each proton is for this counted as H₃O⁺ less H₂O. There is none if a species has another form among the waters.", "free_energies": "All methods share the terms for nuclear motion: a rigid rotor with B3LYP-D4's unscaled harmonic vibrations, from differences of its forces, with Grimme's free-rotor entropy for modes under about 100 cm⁻¹. Small imaginary wavenumbers, which waters' nearly free turns often give, count as real. The terms include the spin's multiplicity and the symmetry number, which for a complex and its clusters is that of its donors on the nearest ideal polyhedron, halved if it's chiral and its ligand isn't. A linear complex has the whole molecule's, if that is larger. Other forms, conformers and orbital degeneracy aren't counted. Solutes are at 1 mol/L, and water is the pure liquid.", "energies": "Final energies are single points by PySCF, in the def2-TZVPD basis with density fitting, in SMD's continuum of water at 25 °C, with SMD18's radii for Br and I and at least 2 Å for each metal. Elements past Kr have def2's scalar-relativistic core potentials, and there is no other relativity, no spin–orbit coupling and no counterpoise correction. The second continuum is C-PCM, with 1.2 times the van der Waals radii (1.32 Å for H, and at least 2.4 Å for metals) and no surface tensions. The values in a vacuum are on the same structures. There most ions with two or more negative charges don't bind their last electrons, which only the basis holds in. CCSD(T) is a composite estimate of its basis limit in a vacuum, with ωB97M-V's solvation energy added: Hartree–Fock in quadruple zeta, MP2's correlation extrapolated from triple and quadruple zeta (both by PySCF), and Psi4's DLPNO-CCSD(T) less its local MP2 in triple zeta, with its normal cut-offs, but for a tight one on pairs and looser ones on triples. The bases are jun-cc-pV(n+d)Z for H, B to F and Al to Cl, cc-pwCVnZ for the d block, and aug-cc-pwCVnZ less its highest diffuse shell for the heavier p block, with core potentials from Cu on. The d block's outer cores and the heavier p block's d shells are correlated, and other cores are frozen. On 14 small reactions of ours, the local approximation was 0.014 eV (0.6% of their mean size) from canonical CCSD(T) on average, and at most 0.04 eV (3%), and bound every complex a little too weakly.", "water": "With outer waters, a water molecule's chemical potential is the step from (H₂O)₁₂ to (H₂O)₁₃, by the means of about 16 searches of each. Without them, it's that of one molecule in the continuum, at 55.34 mol/L.", "electrons": "The electron is at the standard hydrogen electrode, with H₂ gas at 1 bar calculated in the same method.", "properties": "Charges, spins and Wiberg's bond orders are of ωB97M-V's orbitals in SMD, in intrinsic atomic orbitals that are built on the free atoms' Hartree–Fock orbitals. The frontier levels are that calculation's too, where the lowest empty one is often a diffuse state, and the dipole is about the centre of mass.", "tests": "Of 464 species that were searched again with twice the starts, 13 came out over 14 kJ/mol lower with outer waters, which is 2.5 powers of ten in a constant, and 13 as much higher. The largest fall was 25 kJ/mol. Of 925 searches of outer waters on ions that had several, 1 ended over 25 kJ/mol above their middle one, or the lower of two. Such a stray is left out, but wouldn't be noticed in a complex with a ligand, which nearly always has only one. In 189 reactions with no outer waters, ωB97M-V/def2-QZVPPD was 2.9 kJ/mol from the main method on average (4.2% of their free energies' mean size). In 189 reactions with no outer waters, ωB97M-V by Psi4 was 0.9 kJ/mol from the main method on average (1.3% of their free energies' mean size).", "runs": "The runs below include those on rival forms, whose warnings needn't apply to the forms that are used."}, "results": [{"model": "with 12 outer waters", "equation": "[GeF(OH)₃(H₂O)] + 2 H⁺ + 2 e⁻ ⇌ [GeF(OH)(H₂O)] + 2 H₂O", "known_error": "Against 76 potentials that were measured, or follow from measured constants, ωB97M-V's values with 12 outer waters were 0.20 V off on average (34% of their mean size), with a mean error of +0.12. The other methods' average misses were: PBE0-D3(BJ) 0.19, r²SCAN-D4 0.31, CCSD(T) 0.08 (on 12). Between like-charged cases that differ only in the ion or the ligand, the 104 changes were off by 35% of their measured mean size, and 96% of the 83 of 0.2 V or more had the right sign. Within one oxidation state, the 46 changes were off by 14% of their measured mean size, and 100% of the 35 of 0.2 V or more had the right sign. The check of ωB97M-V, whose marks were 0.3 V, 50% and 85%, was passed. For the 4 with this case's charges, the mean error was +0.08. Too few have this ion or this ligand to give an error for those.", "scatter": "Independent searches of one solute's outer waters scatter by about 6 kJ/mol, which here is a standard deviation of about 0.04 in the value.", "standard potential against the hydrogen electrode, in V": {"ωB97M-V": -0.23, "PBE0-D3(BJ)": -0.17, "r²SCAN-D4": -0.3}, "agreement": "The 3 methods agree in sign, and span 0.13, or 57% of ωB97M-V's value. They share the structures and the model of the water, whose errors aren't in that spread."}, {"model": "with no outer waters", "equation": "[GeF(OH)₃(H₂O)] + 2 H⁺ + 2 e⁻ ⇌ [GeF(OH)(H₂O)₂] + H₂O", "known_error": "Against 76 potentials that were measured, or follow from measured constants, ωB97M-V's values with no outer waters were 0.47 V off on average (83% of their mean size), with a mean error of +0.43. The other methods' average misses were: PBE0-D3(BJ) 0.36, r²SCAN-D4 0.27, LC-ωPBE-D3(BJ) 0.44, CCSD(T) 0.29 (on 12). Between like-charged cases that differ only in the ion or the ligand, the 104 changes were off by 29% of their measured mean size, and 99% of the 83 of 0.2 V or more had the right sign. Within one oxidation state, the 46 changes were off by 18% of their measured mean size, and 100% of the 35 of 0.2 V or more had the right sign. The check of ωB97M-V, whose marks were 0.3 V, 50% and 85%, was missed. For the 4 with this case's charges, the mean error was +0.25. Too few have this ion or this ligand to give an error for those.", "standard potential against the hydrogen electrode, in V": {"ωB97M-V": -0.21, "PBE0-D3(BJ)": -0.22, "r²SCAN-D4": -0.34, "LC-ωPBE-D3(BJ)": -0.33, "CCSD(T)": -0.17}, "agreement": "The 5 methods agree in sign, and span 0.17, or 81% of ωB97M-V's value. They share the structures and the model of the water, whose errors aren't in that spread.", "in_another_continuum": {"ωB97M-V in C-PCM": -0.21}}], "change_per_unit_of_pH_V": -0.059, "free_energy's_parts_kJ_per_mol, with H₂ as the reductant": {"ωB97M-V energy in a vacuum": 68.1, "ωB97M-V SMD solvation": -35.3, "B3LYP-D4 nuclear motion, with spin and symmetry": 7.8, "total with no outer waters": 40.6, "ωB97M-V change to the model with outer waters": 3.1, "total with 12 outer waters": 43.6}, "species": [{"species": "[GeF(OH)₃(H₂O)]", "spin": "singlet", "coordination_number": 5, "shape": "trigonal bipyramidal", "opposite_each_other": ["F and H₂O"], "bonds_to_the_centre": [{"donor": "F", "B3LYP-D4_lengths_Å": [1.814], "ωB97M-V_bond_orders": [0.54]}, {"donor": "OH", "B3LYP-D4_lengths_Å": [1.78, 1.784, 1.784], "ωB97M-V_bond_orders": [0.76, 0.75, 0.75]}, {"donor": "H₂O", "B3LYP-D4_lengths_Å": [2.15], "ωB97M-V_bond_orders": [0.29]}], "ωB97M-V_charges_e": {"Ge": 1.8, "F": -0.62, "OH, on average": -0.46, "H₂O": 0.2}, "most_positive_proton": {"on": "O", "ωB97M-V_charge_e": 0.445, "B3LYP-D4_bond_length_Å": 0.973}, "ωB97M-V_levels_eV": {"highest filled": -11.513, "lowest empty": 0.501}, "ωB97M-V_dipole_D": 6.51, "ωB97M-V_SMD_solvation_energy_kJ_per_mol": -95.8, "CCSD_T1_diagnostic": 0.0126, "B3LYP-D4_zero_point_energy_kJ_per_mol": 177.9, "symmetry_number": 3, "searched": {"relaxations by the learned potential": 264, "constitutions ranked by DFT": 5, "forms that DFT began to relax": 9}, "other_forms": [{"form": "[GeF(OH)₃]", "spin": "singlet", "shape": "tetrahedral", "donors": {"F": 1, "OH": 3}, "free_energy_above_it_with_no_outer_waters_kJ_per_mol": {"ωB97M-V": -6.0, "PBE0-D3(BJ)": -10.4, "r²SCAN-D4": -3.1, "LC-ωPBE-D3(BJ)": -10.9}}], "B3LYP-D4_harmonic_wavenumbers_cm⁻¹": "65i 136 146 200 224 235 255 261 269 289 310 317 491 561 648 650 698 699 943 946 972 1572 3724 3774 3776 3788 3799", "B3LYP-D4_atoms_Å": "Ge 0.000 0.000 0.000; F 0.364 -1.444 -1.036; O 0.570 1.237 -1.153; O -1.751 -0.296 0.168; O 1.095 -0.523 1.303; O -0.451 1.704 1.230; H 0.954 0.813 -1.938; H -1.994 -1.126 -0.274; H 1.074 0.096 2.051; H -0.110 2.547 0.882; H -1.403 1.839 1.378", "forms_compared_with_outer_waters": {"about": "Each is from its own search, and as DFT left it. Their free energies are by ωB97M-V and the learned potential's vibrations, and are unsure by about 10 kJ/mol. ", "forms": [{"form": "[GeF(OH)₃(H₂O)]", "spin": "singlet", "shape": "trigonal bipyramidal", "donors": {"F": 1, "OH": 3, "H₂O": 1}, "free_energy_kJ_per_mol": 0}, {"form": "[GeF(OH)₃(H₂O)₂]", "spin": "singlet", "shape": "octahedral", "donors": {"F": 1, "OH": 3, "H₂O": 2}, "free_energy_kJ_per_mol": 15}, {"form": "[GeF(OH)₃]", "spin": "singlet", "shape": "tetrahedral", "donors": {"F": 1, "OH": 3}, "free_energy_kJ_per_mol": 16}]}, "its_clusters_with_outer_waters": [{"hydrogen_bonds_given_to_the_outer_waters": 5, "hydrogen_bonds_taken_from_them": 5, "ωB97M-V_charge_on_them_e": 0.13, "B3LYP-D4_bonds_to_the_centre_Å": {"F": [1.849], "OH": [1.787, 1.788, 1.795], "H₂O": [2.015]}, "ωB97M-V_chemical_potential_less_that_with_no_outer_waters_kJ_per_mol": -3.9}], "the_first_cluster's_B3LYP-D4_atoms_Å": "Ge 0.000 0.000 0.000; F 0.705 -1.573 -0.670; O 0.134 0.879 -1.559; O -1.569 -0.769 0.377; O 1.373 0.110 1.138; O -0.789 1.653 0.842; H 0.474 0.307 -2.300; H -1.703 -1.594 -0.164; H 1.370 0.911 1.721; H -0.273 2.515 0.698; H -1.733 1.793 0.582; O 3.615 -1.034 -2.546; H 3.424 -1.911 -2.142; H 3.685 -0.429 -1.771; O 2.198 2.742 -1.423; H 1.451 2.121 -1.582; H 2.877 2.156 -1.023; O 1.694 2.358 2.691; H 1.151 2.381 3.494; H 1.316 3.051 2.113; O 3.671 0.629 -0.303; H 4.455 0.634 0.266; H 2.914 0.373 0.279; O -1.979 2.583 -2.148; H -2.632 2.224 -1.516; H -1.196 2.001 -2.008; O -1.225 5.012 -1.114; H -1.546 4.157 -1.502; H -2.003 5.408 -0.693; O -3.359 1.295 -0.010; H -4.107 1.377 0.602; H -2.990 0.390 0.120; O -0.478 -2.803 -3.427; H 0.103 -2.011 -3.522; H -0.979 -2.850 -4.255; O -2.037 -2.955 -1.166; H -1.503 -2.876 -1.996; H -2.961 -2.955 -1.461; O 0.613 3.825 0.516; H 1.277 3.528 -0.159; H -0.029 4.383 0.009; O 1.166 -0.581 -3.576; H 1.236 -0.114 -4.422; H 2.103 -0.729 -3.263; O 2.656 -3.339 -1.295; H 3.142 -3.602 -0.499; H 1.926 -2.769 -0.970"}, {"species": "[GeF(OH)(H₂O)₂]", "spin": "singlet", "coordination_number": 4, "shape": "seesaw", "opposite_each_other": ["H₂O and H₂O"], "bonds_to_the_centre": [{"donor": "F", "B3LYP-D4_lengths_Å": [1.852], "ωB97M-V_bond_orders": [0.59]}, {"donor": "OH", "B3LYP-D4_lengths_Å": [1.861], "ωB97M-V_bond_orders": [0.77]}, {"donor": "H₂O", "B3LYP-D4_lengths_Å": [2.47, 2.491], "ωB97M-V_bond_orders": [0.22, 0.21]}], "ωB97M-V_charges_e": {"Ge": 0.92, "F": -0.64, "H₂O, on average": 0.12, "OH": -0.52}, "most_positive_proton": {"on": "O", "ωB97M-V_charge_e": 0.423, "B3LYP-D4_bond_length_Å": 0.972}, "ωB97M-V_levels_eV": {"highest filled": -9.207, "lowest empty": 0.994}, "ωB97M-V_dipole_D": 7.04, "ωB97M-V_SMD_solvation_energy_kJ_per_mol": -100.3, "CCSD_T1_diagnostic": 0.0139, "B3LYP-D4_zero_point_energy_kJ_per_mol": 161.6, "symmetry_number": 1, "searched": {"relaxations by the learned potential": 132, "constitutions ranked by DFT": 3, "forms that DFT began to relax": 6}, "other_forms": [{"form": "[GeF(OH)(H₂O)]", "spin": "singlet", "shape": "trigonal pyramidal", "donors": {"F": 1, "OH": 1, "H₂O": 1}, "free_energy_above_it_with_no_outer_waters_kJ_per_mol": {"ωB97M-V": -15.5, "PBE0-D3(BJ)": -16.2, "r²SCAN-D4": -14.9, "LC-ωPBE-D3(BJ)": -18.9}}, {"form": "[GeF(OH)]", "spin": "singlet", "shape": "bent", "donors": {"F": 1, "OH": 1}, "free_energy_above_it_with_no_outer_waters_kJ_per_mol": {"ωB97M-V": -1.8, "PBE0-D3(BJ)": -1.1, "r²SCAN-D4": 4.8, "LC-ωPBE-D3(BJ)": -4.9}}], "B3LYP-D4_harmonic_wavenumbers_cm⁻¹": "64 69 85 97 115 151 159 179 250 259 365 392 433 454 496 553 833 1576 1576 3742 3743 3780 3823 3824", "B3LYP-D4_atoms_Å": "Ge 0.000 0.000 0.000; F 0.044 -0.744 1.695; O -2.345 0.470 0.619; O 2.413 -0.614 0.025; O 0.471 1.666 0.683; H 0.555 2.318 -0.031; H -2.802 0.926 -0.107; H 2.887 -0.047 0.657; H 2.819 -0.413 -0.834; H -2.387 1.092 1.365", "its_clusters_with_outer_waters": [{"its_form_in_this_cluster": {"form": "[GeF(OH)(H₂O)]", "spin": "singlet", "shape": "trigonal pyramidal", "donors": {"F": 1, "H₂O": 1, "OH": 1}}, "hydrogen_bonds_given_to_the_outer_waters": 3, "hydrogen_bonds_taken_from_them": 4, "ωB97M-V_charge_on_them_e": 0.03, "B3LYP-D4_bonds_to_the_centre_Å": {"F": [1.917], "OH": [1.875], "H₂O": [2.005]}, "ωB97M-V_chemical_potential_less_that_with_no_outer_waters_kJ_per_mol": -9.9}], "the_first_cluster's_B3LYP-D4_atoms_Å": "Ge 0.000 0.000 0.000; F 0.597 -1.469 1.076; O -1.745 -0.081 0.984; O 3.400 -1.273 1.059; O 0.643 1.282 1.207; H 1.524 1.644 0.955; H -2.528 0.458 0.616; H 2.440 -1.445 1.129; H 3.478 -0.679 0.276; H -1.809 0.021 1.985; O -0.985 2.356 4.548; H -1.022 2.689 5.457; H -0.131 1.855 4.464; O -2.866 3.835 0.490; H -3.452 4.469 0.931; H -2.074 3.757 1.084; O 1.846 4.733 1.873; H 0.934 4.370 1.992; H 2.123 5.010 2.759; O -0.638 3.503 2.026; H -0.845 3.278 2.959; H -0.236 2.665 1.672; O 3.516 0.595 -1.017; H 3.415 1.377 -0.429; H 4.387 0.699 -1.428; O -0.120 -1.669 3.741; H -0.984 -1.210 3.758; H 0.115 -1.691 2.790; O -3.835 1.293 0.301; H -3.546 2.238 0.374; H -4.343 1.114 1.122; O 1.146 0.842 3.843; H 0.938 1.001 2.885; H 0.812 -0.072 3.987; O -2.298 0.147 3.549; H -1.951 0.969 3.967; H -3.262 0.289 3.418; O 3.180 2.479 0.972; H 3.481 1.967 1.760; H 2.784 3.317 1.313; O -4.958 0.596 2.807; H -5.457 1.273 3.292; H -5.534 -0.186 2.808; O 3.820 0.687 3.007; H 3.727 -0.057 2.366; H 2.939 0.726 3.444"}], "run_times": ["a search by a learned potential (OrbMol-v2, with a cheap continuum), with single points by B3LYP-D4 in C-PCM water in PySCF, 2 runs (3 to 14 atoms): 18 to 107 s each on 8 vCPUs (AMD EPYC).", "relaxation of the likeliest forms by B3LYP-D4 in C-PCM water, in PySCF, 2 runs (14 atoms): 139 to 142 s each on 8 vCPUs (AMD EPYC, Intel Xeon).", "a search by a learned potential (OrbMol-v2, with a cheap continuum), with single points and forces by B3LYP-D4 in C-PCM water in PySCF, 2 runs (10 to 14 atoms): 98 to 104 s each on 8 vCPUs (AMD EPYC, Intel Xeon).", "relaxation of the likeliest forms by B3LYP-D4 in C-PCM water, in PySCF, 2 runs (3 to 10 atoms): 17 to 218 s each on 4 vCPUs (AMD EPYC).", "vibrations by B3LYP-D4 in C-PCM water, in PySCF, 7 runs (2 to 11 atoms): 5 to 236 s each on 4 vCPUs (AMD EPYC).", "def2-TZVPD single points in PySCF, in four functionals in SMD water, and in ωB97M-V also in C-PCM and a vacuum, 13 runs (2 to 11 atoms): 5 to 190 s each on 4 vCPUs (AMD EPYC).", "a search for forms with more bound waters by a learned potential (OrbMol-v2, with a cheap continuum), with single points by B3LYP-D4 in C-PCM water in PySCF (14 atoms): 29 s on 8 vCPUs (Intel Xeon).", "a search of outer waters by a learned potential (OrbMol-v2, with a cheap continuum), 5 runs (43 to 50 atoms): 597 to 874 s each on 32 vCPUs (AMD EPYC, Intel Xeon).", "relaxation with outer waters by B3LYP-D4 in C-PCM water, in PySCF, 5 runs (43 to 50 atoms): 390 to 1,316 s each on 16 vCPUs (AMD EPYC).", "def2-TZVPD single points in PySCF, in three functionals in SMD water, 5 runs (43 to 50 atoms): 472 to 847 s each on 16 vCPUs (AMD EPYC, Intel Xeon).", "vibrations with outer waters by B3LYP-D4 in C-PCM water, in PySCF, 3 runs (46 to 47 atoms): 1,085 to 1,766 s each on 32 vCPUs (AMD EPYC, Intel Xeon).", "relaxation by B3LYP-D4 in C-PCM water, in PySCF (2 atoms): 17 s on 4 vCPUs (AMD EPYC)."]}